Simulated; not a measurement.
{"formula": "Sr2CeI6", "space_group": "C2/m", "property": "electric field gradients and quadrupole couplings", "method": {"name": "r²SCAN+rVV10", "program": "dft", "known_error": "In our tests on 74 crystals, none a known magnet or with a U, 83 quadrupole couplings lay typically 10% from the measured ones, but small ones can be far off, and in four salts with nearly degenerate d orbitals Fe's Mössbauer splittings were mostly 1.6 to 3 times too large."}, "notes": ["The gradients are for atoms at rest. Vzz is the tensor's principal value of largest size. A coupling is the size of eQVzz/h, for the isotope's tabulated quadrupole moment Q (Stone, IAEA, INDC(NDS)-0833, 2021). A site's number counts its element's sites in the structure's order.", "Spin–orbit coupling is left out, which can move the gradients at and beside Ce and I. In our tests it moved some heavy elements' by next to nothing, and Bi's in Bi₂Se₃ by over half.", "The gradients are those of the magnetic state, whose order, uneven filling of the orbitals or slight distortion can give a site a gradient or an asymmetry that the structure's symmetry forbids. Where it makes a site's atoms differ, the largest is given. An NQR line leaves out the hyperfine field of that order, which would split it.", "The remaining notes are on the crystal's structure and ground state.", "r²SCAN leaves the 4f electron of trivalent Ce at the Fermi level, which can make an insulator a metal. A partly filled 4f shell has several states in r²SCAN, and a calculation can end in one that is up to 0.1 eV per atom above the lowest.", "Without a U, r²SCAN+rVV10 can turn an insulating oxide or halide with moments into a metal.", "r²SCAN+rVV10 can give a metal moments that are too large, or that the real one lacks, and can choose the wrong order."], "caution": "Some of these results are doubtful; see the notes after them.", "structure": {"cell": {"a": 16.454, "b": 4.568, "c": 10.711, "beta": 100.19}, "sites": [["Sr", "4i", 0.333, 0, 0.6692], ["Ce", "2a", 0, 0, 0], ["I", "4i", 0.0229, 0, 0.309], ["I", "4i", 0.3104, 0, 0.3583], ["I", "4i", 0.3561, 0, 0.9789]], "relaxed_in": "r²SCAN+rVV10", "starting_structure": "a calculated one from the Alexandria database"}, "values": {"sites": {"Sr": {"Vzz_1e21_V_per_m2": -0.7, "asymmetry": 0.63, "isotope": "87Sr", "quadrupole_coupling_size_MHz": 5.17, "highest_NQR_line_MHz": 0.833}, "Ce": {"Vzz_1e21_V_per_m2": null}, "I1": {"Vzz_1e21_V_per_m2": -1.84, "asymmetry": 0.96, "Vzz_axis": "along b", "isotope": "127I", "quadrupole_coupling_size_MHz": 30.6, "highest_NQR_line_MHz": 8.15}, "I2": {"Vzz_1e21_V_per_m2": 2.34, "asymmetry": 0.17, "Vzz_axis": "at 55° to its shortest bond (to Sr)", "isotope": "127I", "quadrupole_coupling_size_MHz": 39.0, "highest_NQR_line_MHz": 11.6}, "I3": {"Vzz_1e21_V_per_m2": -1.5, "asymmetry": 0.06, "Vzz_axis": "at 48° to its shortest bond (to Ce)", "isotope": "127I", "quadrupole_coupling_size_MHz": 25.0, "highest_NQR_line_MHz": 7.5}}}, "ground_state": {"method": "r²SCAN+rVV10", "program": "dft", "energy_above_hull_meV_per_atom": 60, "magnetic_order": "ferromagnetic", "kind_of_order_is_decided_in_this_method": false}, "notes_on_the_results": {"notes": ["In 10²¹ V/m², Vzz comes out as +8.07 (asymmetry 0.25) at Ce. That isn't given as a value, since the f shell may be partly filled, and this calculation can't be relied on for which of its orbitals are filled.", "By Löwdin's projections, I1's p orbital along the axis of Vzz holds 1.79 electrons, and the two across it 1.77 each on average; I2's p orbital along the axis of Vzz holds 1.78 electrons, and the two across it 1.79 each on average; I3's p orbital along the axis of Vzz holds 1.77 electrons, and the two across it 1.77 each on average. These counts move charge from anions to cations, so they compare only between sites with like neighbours, and to about 0.03 electron. In our tests an imbalance of under 0.2 electron followed the gradient poorly.", "At Sr, a coarser mesh of k-points may change the gradient by up to a quarter, or by 0.04 × 10²¹ V/m² where it is small.", "Where the asymmetry is near 1, Vzz's sign and axis say little.", "The remaining notes are on the crystal's structure and ground state.", "The magnetic order is undecided, since the lowest states are too close to rank with confidence."]}, "run_times": {"this_property": ["r²SCAN+rVV10 single point with electric field gradients, 2 runs (9 atoms, spin-polarised): 4.3 min (480 k-points) and 5.4 min (1,120 k-points) on 16 vCPUs (Intel Xeon).", "r²SCAN+rVV10 single point (9 atoms, 288 k-points, spin-polarised): 4.4 min on 16 vCPUs (Intel Xeon).", "Together these used 3.7 vCPU-hours."]}}